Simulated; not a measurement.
{"formula": "Li2NiMn2O6", "space_group": "Cmce", "property": "refractive index and optical absorption", "method": {"name": "r²SCAN+U by independent particles, moved to HSE06's gap, without excitons, local fields, phonons or spin–orbit coupling", "program": "dft", "known_error": "We have no test on magnets, and in our tests on 54 other crystals with direct gaps over 1.2 eV, it missed the refractive index measured below the gap by 3% on average."}, "notes": ["In a magnet one shift for all transitions is crude, and those within an ion's own shell, which colour many such crystals, are missing.", "The onsets share the error of HSE06's gap. In our tests on 44 magnetic insulators of 3d metals, HSE06 missed the measured gap, mostly an edge of absorption, by 0.7 eV on average, and was usually too wide.", "Coordinates of k are in the reciprocal axes of the conventional cell.", "The remaining notes are on the crystal's structure and ground state.", "In our tests on oxides, the gap in r²SCAN with a U missed measured ones by 0.5 eV on average, and was about as often too wide as too narrow.", "r²SCAN+U can choose the wrong magnetic order, or give one to a crystal that really has none."], "caution": "The crystal's structure or ground state is in some doubt; see the notes after the results.", "structure": {"cell": {"a": 8.635, "b": 4.976, "c": 10.087}, "sites": [["Li", "8e", 0.25, 0.0802, 0.25], ["Ni", "4a", 0, 0, 0], ["Mn", "8d", 0.3372, 0, 0], ["O", "8f", 0, 0.1483, 0.5992], ["O", "16g", 0.1812, 0.1778, 0.8951]], "relaxed_in": "r²SCAN+U (U = 2.4 eV on Ni and 1.7 eV on Mn)", "starting_structure": "a measured one from the Crystallography Open Database"}, "values": {"refractive_index_at_long_wavelengths": 2.21, "electronic_permittivity": 4.89, "refractive_index_at_589_nm": 2.32, "refractive_index_at_589_nm_by_polarisation": {"along a": 2.44, "along b": 2.39, "along c": 2.13}, "birefringence_at_long_wavelengths": 0.266, "birefringence_at_589_nm": 0.314, "abbe_number": 14, "onset_of_direct_absorption_at_1_per_μm_eV": 3.34, "onset_above_band_gap_eV": 0.13, "onset_of_direct_absorption_at_10_per_μm_eV": 3.89, "direct_absorption_at_589_nm_per_μm": 0, "efficiency_of_an_ideal_solar_cell_0.5_μm_thick_by_direct_absorption_percent": 1.3}, "ground_state": {"method": "r²SCAN+U", "program": "dft", "energy_above_hull_meV_per_atom": 85, "magnetic_order": "antiferromagnetic", "kind_of_order_is_decided_in_this_method": false}, "notes_on_the_results": {"notes": ["Every transition is moved up by 1.10 eV, which makes the least direct gap 3.31 eV, as in HSE06. The band gap in HSE06 is 3.22 eV, and without phonons nothing is absorbed between the two.", "The transition across r²SCAN+U's least direct gap, at the zone-boundary point k = (0.5, 0.5, 0.5), is forbidden or nearly so: its Kane energy 2|p|²/m is under 0.01 eV. The first transition at that point whose mean Kane energy is 1 eV or more lies 1.32 eV higher.", "Some polarisation reaches 1 per μm at 3.33 eV, and at 3.41 eV all of them do, a spread of 0.08 eV. By axis, it is first reached at 3.36 eV along a, 3.41 eV along b and 3.33 eV along c.", "Up to 10 eV, the mean ε₂, smoothed, has peaks of 6.0 at 4.5 eV, 6.2 at 5.6 eV, 6.3 at 6.3 eV and 6.5 at 6.9 eV.", "The remaining notes are on the crystal's structure and ground state.", "The magnetic order is undecided, since the lowest states are too close to rank with confidence.", "The gap depends on the order: in r²SCAN+U and on the same k-points, another state, with a net moment of 4.0 μB per formula unit, has a gap that is 0.07 eV narrower."]}, "run_times": {"this_property": ["HSE06 single point with band energies (22 atoms, 30 k-points, bands at 6 k-points, spin-polarised): 61 s on 16 vCPUs (AMD EPYC).", "r²SCAN+U single point with independent-particle optics, 2 runs (22 atoms, 192 k-points, spin-polarised): 52 s (1 k-point for the optics, 59 empty bands) and 15 min (84 empty bands) on 16 vCPUs (AMD EPYC).", "Together these used 4.5 vCPU-hours."]}}